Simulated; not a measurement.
{"formula": "Mg2MnHfO6", "space_group": "R3", "property": "magnetic ordering temperature, exchange couplings and magnons", "method": {"name": "r²SCAN+U (U = 1.7 eV on Mn) fit to collinear orders' energies, with a classical Monte Carlo", "program": "The DFT code and UppASD 6.0.2", "known_error": "On oxides and fluorides with a U it was mostly too low, and came within a quarter of the measured ordering temperature for 7 of 9 in our first test but only 1 of 11 in a second, where it gave 0.1 to 2 times the measured one, and it was far too high for a ferromagnetic iodide."}, "notes": ["The couplings are from the energies of collinear orders, with the relaxed crystal held. 18 runs were made, in cells of up to 40 atoms. The k-meshes have 24 to 60 points.", "The Curie–Weiss temperature is much rougher than an ordering temperature, and can have the wrong sign where couplings compete.", "A coupling's neighbours are the number of such pairs that an atom of its first site has, on average.", "With the same couplings, quantum spins S would have mean-field and Curie–Weiss temperatures (S + 1)/S times as large as these classical ones.", "With a U the couplings and magnons may still be too strong. Classical spins order too low, which can hide that in the temperature.", "The values leave out spin–orbit coupling.", "The remaining notes are on the crystal's structure and ground state.", "In our tests on oxides, the gap in r²SCAN with a U missed measured ones by 0.5 eV on average, and was about as often too wide as too narrow.", "r²SCAN+U can choose the wrong magnetic order, or give one to a crystal that really has none."], "values": {"curie_temperature_K": 7.0, "mean_field_temperature_K": 8.8, "curie_weiss_temperature_K": 8.8, "model_keeps_the_order": true, "magnon_bandwidth_meV": 3.0, "spin_wave_stiffness_meV_Å2": 9.9, "exchange_stiffness_pJ_per_m": 0.11, "mean_spins_with_what_they_induce_μB": {"Mn": 3.0}, "chief_couplings": [{"pair": "Mn–Mn", "distance_Å": 5.12, "neighbours": 6, "J_meV": 0.26}, {"pair": "Mn–Mn", "distance_Å": 5.46, "neighbours": 6, "J_meV": -0.12}, {"pair": "Mn–Mn", "distance_Å": 7.48, "neighbours": 6, "J_meV": 0.23}, {"pair": "Mn–Mn", "distance_Å": 8.87, "neighbours": 6, "J_meV": 0.0}]}, "structure": {"cell": {"a": 5.121, "c": 13.762}, "sites": [["Mg", "3a", 0, 0, 0], ["Mg", "3a", 0, 0, 0.4936], ["Mn", "3a", 0, 0, 0.7015], ["Hf", "3a", 0, 0, 0.2088], ["O", "9b", 0.0386, 0.337, 0.7715], ["O", "9b", 0.0479, 0.6784, 0.2772]], "relaxed_in": "r²SCAN+U (U = 1.7 eV on Mn)", "starting_structure": "a calculated one from the Alexandria database"}, "ground_state": {"method": "r²SCAN+U", "program": "dft", "energy_above_hull_meV_per_atom": 83, "magnetic_order": "ferromagnetic"}, "notes_on_the_results": {"notes": ["They are fitted to E = −Σ J e·e over pairs of unit vectors, so a positive J favours parallel spins. There are 6 couplings, out to 9.1 Å, which take in those of longer bonds. Of the couplings, 2 are too small to tell from none, and taken as none. The fit misses the energies by 0.00 meV per spin, where those energies span 2.2 meV per spin.", "All of one atom's couplings add up to: Mn +2.28 meV.", "In the model this order is stable against every small turn, so no spiral, canting or other order lies lower.", "The magnons are from linear spin-wave theory without anisotropy. Their stiffness is the geometric mean of three principal values that run from 4.8 to 14 meV Å²."]}, "run_times": {"this_property": ["r²SCAN+U single point, 2 runs (20 atoms, 49 k-points, spin-polarised): 14 to 20 s each on 4 vCPUs (AMD EPYC).", "r²SCAN+U single point, 16 runs (spin-polarised): from 13 s (20 atoms, 54 k-points) to 43 s (40 atoms, 24 k-points) on 16 vCPUs (AMD EPYC), summing to 6.8 min.", "UppASD, classical Heisenberg Monte Carlo temperature scan with the model's ground state and spin waves (1 spin and 12 couplings per cell, supercells of some thousands of spins): 24 s on 16 vCPUs (AMD EPYC).", "Together these used 2.0 vCPU-hours."]}}